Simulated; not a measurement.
{"formula": "SrRhF6", "space_group": "Fm-3m", "property": "effective masses", "method": {"name": "r²SCAN without spin–orbit coupling or phonons, as the bare bands' conductivity masses, averaged over each edge's carriers at 300 K", "program": "The DFT code and BoltzTraP2 26.3.1"}, "notes": ["The distance to the next band is the least at one k-point, among the states within 0.1 eV of the edge.", "The masses are averaged over magnetic domains.", "The moments are held in their order, which a real crystal may have lost at 300 K. Another order, even of nearly the same energy, can halve or double a heavy mass.", "Values are capped at 50 mₑ. A heavier mass is only rough, and the interpolation's noise can make it far too light.", "The remaining notes are on the crystal's structure and ground state.", "r²SCAN can choose the wrong magnetic order, or give one to a crystal that really has none."], "caution": "Some of these results are doubtful; see the notes after them.", "values": {"electron_mass_mₑ": "over 50", "electron_density_of_states_mass_mₑ": 31, "effective_density_of_conduction_states_at_300_K_per_cm3": 4.3e+21, "distance_to_the_next_conduction_band_of_its_spin_eV": 2.15, "hole_mass_mₑ": 11, "hole_density_of_states_mass_mₑ": 10, "effective_density_of_valence_states_at_300_K_per_cm3": 8.3e+20, "distance_to_the_next_valence_band_of_its_spin_eV": 0.0}, "structure": {"cell": {"a": 8.626}, "sites": [["Sr", "4a", 0, 0, 0], ["Rh", "4b", 0.5, 0.5, 0.5], ["F", "24e", 0.2784, 0, 0]], "relaxed_in": "r²SCAN", "starting_structure": "a calculated one from the Alexandria database"}, "ground_state": {"method": "r²SCAN", "program": "dft", "energy_above_hull_meV_per_atom": 53, "magnetic_order": "antiferromagnetic"}, "notes_on_the_results": {"notes": ["Electrons: 350 mₑ in all directions. Their density-of-states mass, with all bands and valleys, is 31.0 mₑ. At the edge's own wavevector, the next band of its spin lies 2.16 eV higher. Among the states within 0.1 eV of the edge, that vertical distance falls to about 2.15 eV.", "The gap of these bands, 0.50 eV, is well under HSE06's, 2.34, so their edges may be other states than the real ones, or have other shapes.", "The magnetic cell is twice as large as the crystal's primitive cell. That folds the bands, so the next band can be the same one, brought from another wavevector.", "The remaining notes are on the crystal's structure and ground state.", "The crystal lies 53 meV per atom above another structure of this formula, one built by analogy with a form of BaIrF₆, in space group R-3.", "Another structure of this formula, one from the Materials Project in space group R-3m, lies 47 meV per atom below the crystal.", "A distortion to a lower symmetry shifts atoms by up to 0.04 Å, which is averaged out in the structure that is given.", "Without a U, the gap in r²SCAN of a compound with moments on an open d shell can be several times too narrow.", "The ground state leaves out spin–orbit coupling, which is strong on Rh, and can change or remove the moments, and with them the order and any gap."], "on_the_method": {"known_error": "We have no test on magnets or on bands as narrow as its electrons' and holes', whose masses depend strongly on the functional, and whose real carriers often hop as small polarons."}}, "run_times": {"this_property": ["r²SCAN single point with band energies, 5 runs (16 atoms, 108 k-points, spin-polarised): from 12 s (bands at 2 k-points) to 31 s (bands at 320 k-points) on 16 vCPUs (AMD EPYC), summing to 1.8 min.", "BoltzTraP2, band interpolation and Boltzmann transport (16 atoms, 10 bands, 157 irreducible k-points): 4 s on 4 vCPUs (AMD EPYC).", "Together these used 29 vCPU-minutes."]}}